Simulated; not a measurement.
{"title": "Selective deposition: binding and first reactions of HfCl₄ [hafnium tetrachloride] on amorphous Al₂O₃ with 7.2 F per nm²", "notation": "A star marks what is bound to the surface.", "series": [{"series": "Selective deposition: HfCl₄ [hafnium tetrachloride] on each surface", "what_changes": "the surface"}, {"series": "Selective deposition: each precursor on amorphous Al₂O₃ with 7.2 F per nm²", "what_changes": "the precursor"}], "method": {"slab": "The slab was cut from a glass that the learned potential PET-MAD-S 1.6 quenched from the melt, and that r²SCAN+rVV10 relaxed to zero stress. Its lower part is held, and carries three split water molecules. That potential placed the water, and annealed the slab, and r²SCAN+rVV10 then chose among several forms. The top's F atoms took the places of the hydroxyls from four split water molecules. For this record DFT relaxed all but the 52 held atoms of the slab's 103 (Al₃₆H₆O₅₃F₈), in a periodic cell of 10.36 by 10.70 Å at 90° (1.11 nm²) that is 30 Å high.", "dft": "Plane-wave PAW DFT, with a cutoff of 570 eV (around which the plane waves fade out), the Γ point alone, Gaussian smearing of 0.01 eV and a dipole correction. Each gas is one molecule in a box, at the same cutoff. Structures were converged on r²SCAN+rVV10's own forces, to 0.03 eV/Å unless a doubt says otherwise, by our optimiser, in which a learned potential only chooses the next point. Each energy is then a single point with a search for lower electronic states, magnetic ones included. The values in HSE06-D3(BJ), optB88-vdW, rev-vdW-DF2 and ωB97M-V are such single points on r²SCAN+rVV10's structures, and not those methods' own minima or saddles.", "search_for_poses": "Poses of the whole molecule were proposed by the learned potential PET-MAD-S 1.6.0 and another learned potential, from 208 starts and by brief heating. DFT relaxed 6 of the lowest. The bound state is the lowest that stayed whole, of those and of the reactions' own starts, and a lower one may exist.", "search_for_reactions": "The sorts of reaction were chosen by rule, from the molecule's groups and the face's sites. Each was searched with the potential PET-MAD (PET-MAD-S 1.6, learned from r²SCAN without spin), with D3(BJ) added, from many docked starts at a few sites of each kind and from the lowest poses, by climbing from half-made bonds and by driving them. A second search with a learned potential proposed further paths. DFT followed the likeliest paths of the likeliest sorts, going by their tops and by how firmly their products are held. A product is its own path's, and a lower one may lie at another site. A saddle has a negative curvature in DFT, and was followed down on both sides. No barrier was searched for between the gas, the bound state and a path's own start. A lower path, or another reaction altogether, may exist.", "warnings": "The optimiser's points go through the program's interface for dynamics, which can warn of a trajectory's energy whenever the search jumps to an unrelated structure. A real change of electronic state at a given structure shows against its single point, and is then listed as a doubt.", "states": "All of these are r²SCAN+rVV10's, unless a key names another method. An atom's number is its place in the cell, and a bonded neighbour is any atom within about 1.3 times the sum of the covalent radii, which at a saddle can be a mere contact. Energies count from the surface before the step, with any arriving gas far away. An imaginary wavenumber is from DFT's curvature along a direction that the optimiser's model gave, so its size is a lower limit. A slab's gap and edges are those of the whole thin slab at its k-points, surface states and underside included, so they aren't the material's own. Where a molecule has no bound empty level, its LUMO is a state of its box. The dipole is the whole cell's, and is positive where its positive end is on top. Lists of vibrations hold the other atoms still, and so can give a smaller imaginary one. Positions are those of the molecule and the atoms that hold it, with the vacuum along +z."}, "known_errors": ["This method's transition states missed our check against measurements: r²SCAN+rVV10 put 18 of 19, mostly of small molecules on silicon and metals, lower against the gas than experiments do, and was off by 0.38 eV on average (76% of their mean size, or 3.7 decades in a rate at 250 °C), and rev-vdW-DF2 by 0.30 eV (59%). A second check judged r²SCAN+rVV10's mean errors by pass marks that we fixed beforehand. Its measurements are mostly of small molecules, and its desorptions mostly of weakly bound ones, near 200 K. The 55 free-energy barriers to desorption from metals were 22% off, mostly too high, which passes, but is no better than guessing one value for all (rev-vdW-DF2 was 30% off, mostly too low, and misses). Without Au and Ag r²SCAN+rVV10's error is 32%, which would miss. The 31 on bare oxides and graphite were 18% off, which passes (rev-vdW-DF2 was 29% off, and misses). The 20 prefactors of desorption were 1.5 decades off, mostly too high, which only just passes, but is no better than guessing one value for all. The 16 free-energy barriers to a first reaction on metals were 26% off, mostly too low, which misses (rev-vdW-DF2 was 26% off, mostly too low, and misses). The 14 free-energy barriers to a layer's decomposition on metals were 51% off, mostly too high, which misses, and is no better than guessing one value for all (rev-vdW-DF2 was 50% off, and misses). The worst was four times too high, in a perfect layer that left its fragments no free site, and 3 more layers gave no value. The 10 chances that a precursor reacts at a collision were 4.2 decades off, too high in 8, which misses, and is no better than guessing one value for all (rev-vdW-DF2 was 4.0 decades off, too high in 8, and misses). About half of those references are our estimates from the dose that saturates a face, whereas the calculation is for its best site. The 12 chances that H₂ or CH₄ reacts at a collision with a metal were 1.6 decades off, too high in 12, which passes (rev-vdW-DF2 was 1.0 decades off, too high in 10, and passes). The 43 full layers' densities were 27% off, which misses. On metals the outcome was right for 42 of 43 molecules that react on heating, and 18 of 27 that leave whole, which misses. Another 5 of its slowest cases hadn't ended. No rate was checked for a precursor of Mo, Ru or Hf, on a native oxide, or for any precursor on a layer.", "In r²SCAN+rVV10, 39 bound states moved by 0.02 eV on average (1% of the binding), and by 0.2 eV at most. The tops of 34 fastest reactions moved by 0.11 eV (11% of the barrier): four were lower by 0.1 to 0.5 eV, and three were higher, the worst by 0.8 and 1.2 eV. Once a slower reaction's top fell by 0.5 eV, which made it the fastest. Both searches share their potentials and their rules for sites, so they can miss the same path.", "Outside the rates, energies are electronic ones, extrapolated to no smearing, with no zero-point, thermal or entropy terms and no spin–orbit coupling. They hold for this slab and coverage, and the slab's size wasn't varied for this case.", "The face is one ideal slab, without steps, defects or impurities other than any that its description names, and it carries one such molecule in each cell.", "These are calculated steps on ideal slabs, and no forecast of whether or where a film grows, even where the methods agree. A rule that we built on such steps called 22 of 50 published cases of selective deposition rightly (44%), where always saying “no selectivity” gets 25.", "The fluorinated Al₂O₃ slab isn't in its lowest form. The values here count from the slab as it was prepared, unless they say otherwise."], "doubts": ["This is one patch of 1.1 nm² of one glass, whose sites differ from each other and from other patches'.", "Some of these results are doubtful; see the notes after them."], "binding": {"value": {"quantity": "adsorption energy, which is negative where it binds. With its sign turned it's the barrier to desorption, if none lies in the way of adsorption", "eV": {"r²SCAN+rVV10": -1.58, "HSE06-D3(BJ)": -1.68, "optB88-vdW": -1.41, "rev-vdW-DF2": -1.13, "ωB97M-V": -1.74}, "agreement": "The slab's 5 methods with dispersion agree on the sign, and span 0.61 eV, or 39% of r²SCAN+rVV10's value."}, "relaxed_poses_above_the_lowest_in_r²SCAN+rVV10_eV": "0.00, 0.04, 0.14, 0.15, 0.18, 0.22. These are the relaxations' own energies, before any search for a lower magnetic state.", "held_by": "1 bond between its Hf and the face's F, 1 bond between its Hf and the face's O and 1 bond between its Cl and the face's Al", "shortest_distances_Å": {"its Hf to the face's F": 2.21, "its Hf to the face's O": 2.29, "its Cl to the face's Al": 2.8}, "its_most_stretched_bond": "Hf–Cl, by 7%", "states": {"the surface alone": {"bonded_neighbours_Å": {"O69": "Al80 1.69, Al68 1.69", "F102": "Al75 1.65"}, "bader_charges_e": {"O69": -1.69, "F102": -0.88}, "gap_eV": {"r²SCAN+rVV10": 4.51, "HSE06-D3(BJ)": 5.56}, "band_edges_from_the_vacuum_eV": {"r²SCAN+rVV10": {"highest_filled": -8.38, "lowest_empty": -3.87}, "HSE06-D3(BJ)": {"highest_filled": -9.28, "lowest_empty": -3.71}}, "dipole_e_Å": -1.35}, "the free molecule": {"bonded_neighbours_Å": {"Hf104": "Cl108 2.30, Cl107 2.30, Cl105 2.30, Cl106 2.30"}, "bader_charges_e": {"Hf104": 2.39}, "homo_lumo_gap_eV": {"r²SCAN+rVV10": 5.88, "HSE06-D3(BJ)": 6.82}}, "the bound molecule": {"bonded_neighbours_Å": {"O69": "Al80 1.74, Al68 1.74, Hf104 2.29", "F102": "Al75 1.70, Hf104 2.21", "Hf104": "F102 2.21, O69 2.29, Cl105 2.32, Cl106 2.34, Cl108 2.41, Cl107 2.46"}, "bader_charges_e": {"O69": -1.66, "F102": -0.87, "Hf104": 2.54, "sum over the atoms from the gas": -0.04}, "gap_eV": {"r²SCAN+rVV10": 3.99, "HSE06-D3(BJ)": 4.74}, "dipole_e_Å": -1.67}}, "vibrations": {"method": "r²SCAN+rVV10, harmonic, with imaginary wavenumbers written as negative", "moving_atoms": "Cl4FHfO", "zero_point_energy_less_the_reactants_eV": 0.04, "wavenumbers_per_cm": [762, 596, 518, 375, 356, 323, 320, 310, 264, 195, 162, 159, 147, 135, 119, 90, 84, 81, 66, 60, 48]}, "positions_Å": "Al63 0.42 1.23 13.82; Al68 3.41 2.48 13.97; O69 2.74 3.71 15.01; Al75 -1.16 2.73 16.08; Al80 2.21 5.27 14.45; F102 0.18 3.28 16.95; Hf104 2.38 3.22 17.22; Cl105 1.91 2.74 19.44; Cl106 4.70 3.01 17.40; Cl107 1.76 1.03 16.27; Cl108 2.04 5.60 17.27"}, "reactions": [{"sort": "a swap of its Cl for the face's F", "equation": "F* + HfCl₄ → Cl* + HfFCl₃", "reacting_bonds": {"where_the_path's_search_began": "in place of a F atom bonded to one Al", "bonds_to_form": ["Hf104–F102", "Cl108–Al75"], "bonds_to_break": ["Hf104–Cl108"], "bonds_free_to_break_or_stay": ["F102–Al75"]}, "outcome": "One saddle was found on the path.", "doubts": ["Some of these results are doubtful; see the notes after them."], "values": [{"quantity": "barrier, from the bound molecule to the highest saddle", "eV": {"r²SCAN+rVV10": 0.85, "HSE06-D3(BJ)": 0.86, "optB88-vdW": 0.7, "rev-vdW-DF2": 0.62, "ωB97M-V": 0.95}, "agreement": "The slab's 5 methods with dispersion span 0.33 eV, or 39% of r²SCAN+rVV10's value."}, {"quantity": "energy of the highest saddle, from the reactants apart", "eV": {"r²SCAN+rVV10": -0.73, "HSE06-D3(BJ)": -0.82, "optB88-vdW": -0.71, "rev-vdW-DF2": -0.51, "ωB97M-V": -0.79}, "agreement": "The slab's 5 methods with dispersion agree on the sign, and span 0.31 eV, or 42% of r²SCAN+rVV10's value."}, {"quantity": "reaction energy with all the products on the surface, from the reactants apart", "eV": {"r²SCAN+rVV10": -1.62, "HSE06-D3(BJ)": -1.66, "optB88-vdW": -1.55, "rev-vdW-DF2": -1.3, "ωB97M-V": -1.7}, "agreement": "The slab's 5 methods with dispersion agree on the sign, and span 0.40 eV, or 25% of r²SCAN+rVV10's value."}, {"quantity": "reaction energy with the by-product in the gas, from the reactants apart", "eV": {"r²SCAN+rVV10": 0.01, "HSE06-D3(BJ)": -0.03, "optB88-vdW": 0.01, "rev-vdW-DF2": 0.02, "ωB97M-V": -0.03}, "agreement": "The slab's 5 methods with dispersion lie on both sides of zero, and span 0.05 eV."}, {"quantity": "desorption energy of the by-product, which includes the surface's relaxation afterwards, with no barrier searched for", "eV": {"r²SCAN+rVV10": 1.64, "HSE06-D3(BJ)": 1.64, "optB88-vdW": 1.56, "rev-vdW-DF2": 1.32, "ωB97M-V": 1.67}, "agreement": "The slab's 5 methods with dispersion agree on the sign, and span 0.35 eV, or 21% of r²SCAN+rVV10's value."}], "notes": ["Where two minima follow each other on the path, the saddle between them wasn't located. They can differ in conformation or in bonding."], "states": [{"state": "the path's start", "is": "a minimum", "energy_eV": -1.58, "lengths_Å": {"Hf104–F102": 2.21, "Cl108–Al75": 3.38, "Hf104–Cl108": 2.46, "F102–Al75": 1.7}, "bonded_neighbours_Å": {"Al75": "F102 1.70, F100 1.71, O90 1.74, O77 1.80", "F102": "Al75 1.70, Hf104 2.21", "Hf104": "F102 2.21, O69 2.29, Cl105 2.32, Cl107 2.34, Cl106 2.41, Cl108 2.46", "Cl108": "Hf104 2.46, Al63 2.79"}, "bader_charges_e": {"Al75": 2.6, "F102": -0.87, "Hf104": 2.54, "Cl108": -0.69, "sum over the atoms from the gas": -0.04}, "gap_eV": {"r²SCAN+rVV10": 3.99, "HSE06-D3(BJ)": 4.74}, "dipole_e_Å": -1.67, "other_bonds_since_the_reactants": "Al63–Cl108, O69–Hf104 and Al80–Cl106 formed, and O53–Al83 parted"}, {"state": "intermediate 1", "is": "a minimum", "energy_eV": -0.95, "lengths_Å": {"Hf104–F102": 2.03, "Cl108–Al75": 2.28, "Hf104–Cl108": 2.62, "F102–Al75": 1.91}}, {"state": "the saddle", "is": "a saddle", "energy_eV": -0.73, "lengths_Å": {"Hf104–F102": 1.93, "Cl108–Al75": 2.15, "Hf104–Cl108": 2.86, "F102–Al75": 2.9}, "angles_deg": {"Cl108–Hf104–F102": 78, "Al75–F102–Hf104": 105, "Hf104–Cl108–Al75": 101, "F102–Al75–Cl108": 74}, "imaginary_wavenumber_per_cm": 14, "bonded_neighbours_Å": {"Al75": "F100 1.72, O90 1.76, O77 1.81, Cl108 2.15", "F102": "Hf104 1.93", "Hf104": "F102 1.93, Cl105 2.30, Cl106 2.30, Cl107 2.36, Cl108 2.86", "Cl108": "Al75 2.15, Hf104 2.86"}, "bader_charges_e": {"Al75": 2.57, "F102": -0.74, "Hf104": 2.51, "Cl108": -0.8}, "gap_eV": {"r²SCAN+rVV10": 4.33, "HSE06-D3(BJ)": 5.09}, "dipole_e_Å": -1.53}, {"state": "the path's end", "is": "a minimum", "energy_eV": -1.62, "lengths_Å": {"Hf104–F102": 2.18, "Cl108–Al75": 2.1, "Hf104–Cl108": 5.56, "F102–Al75": 4.32}, "bonded_neighbours_Å": {"Al75": "F100 1.77, O90 1.81, O77 1.85, Cl108 2.10", "F102": "Al89 1.79, Hf104 2.18", "Hf104": "F102 2.18, F101 2.26, F71 2.27, Cl106 2.30, Cl105 2.32, Cl107 2.34", "Cl108": "Al75 2.10"}, "bader_charges_e": {"Al75": 2.56, "F102": -0.84, "Hf104": 2.58, "Cl108": -0.82}, "gap_eV": {"r²SCAN+rVV10": 4.05, "HSE06-D3(BJ)": 4.8}, "dipole_e_Å": -1.6, "other_bonds_since_the_reactants": "F71–Hf104, Al89–F102 and F101–Hf104 formed"}, {"state": "the surface after the step", "is": "a minimum", "lengths_Å": {"Cl108–Al75": 2.11}, "bonded_neighbours_Å": {"Al75": "F100 1.72, O90 1.79, O77 1.82, Cl108 2.11", "Cl108": "Al75 2.11"}, "bader_charges_e": {"Al75": 2.56, "Cl108": -0.83}, "gap_eV": {"r²SCAN+rVV10": 4.48, "HSE06-D3(BJ)": 5.35}, "band_edges_from_the_vacuum_eV": {"r²SCAN+rVV10": {"highest_filled": -8.35, "lowest_empty": -3.86}, "HSE06-D3(BJ)": {"highest_filled": -9.06, "lowest_empty": -3.71}}, "dipole_e_Å": -1.35}, {"state": "the leaving gas", "is": "a molecule of HfCl₃F", "lengths_Å": {"Hf104–F102": 1.87}, "bonded_neighbours_Å": {"F102": "Hf104 1.87", "Hf104": "F102 1.87, Cl105 2.31, Cl107 2.31, Cl106 2.31"}, "bader_charges_e": {"F102": -0.67, "Hf104": 2.5}, "homo_lumo_gap_eV": {"r²SCAN+rVV10": 6.11, "HSE06-D3(BJ)": 7.06}}], "vibrations_at_its_top": {"method": "r²SCAN+rVV10, harmonic, with imaginary wavenumbers written as negative", "moving_atoms": "Cl4FHf", "zero_point_energy_less_the_reactants_eV": 0.02, "wavenumbers_per_cm": [569, 396, 387, 350, 325, 221, 178, 153, 127, 118, 114, 110, 71, 54, 48, 40, 21, -10]}, "positions_Å": {"the saddle": "Al75 9.26 2.63 16.18; O77 9.54 1.22 15.08; O90 8.71 4.06 15.32; F100 8.19 1.67 17.13; F102 8.39 4.88 17.79; Hf104 9.99 5.56 18.63; Cl105 10.37 4.50 20.64; Cl106 9.11 7.58 19.28; Cl107 12.02 6.32 17.68; Cl108 10.95 3.17 17.39", "the surface after the step": "Al75 9.41 2.63 16.16; O77 9.53 1.21 15.03; O90 8.72 4.08 15.37; F100 8.30 1.76 17.12; Cl108 11.26 3.05 17.08"}, "notes_on_the_results": {"doubts": ["Intermediate 1 lies 0.63 eV above the path's start. No path up to it was converged, so a higher saddle may lie there.", "By the path's start, O53–Al83 parted too. The energies include that.", "Another proposed path, which might be lower, came to nothing in DFT. It reacted in another way first.", "At the saddle none of the step's own bonds is clearly forming or breaking: each is either well beyond a bond's length or little changed by the unstable mode, in which F102 moves most. So it's either a very loose saddle or that of another motion on the way, such as a group's turning. Values that rest on it are this path's, and a better path may lie lower."]}}, {"sort": "scission of its Hf–Cl bond", "equation": "HfCl₄ → HfCl₃* + Cl*", "reacting_bonds": {"where_the_path's_search_began": "with the molecule's Hf brought to a F atom bonded to one Al, and its Cl to an Al atom bonded to one F and three O", "bonds_to_form": ["Hf104–F102", "Cl107–Al68"], "bonds_to_break": ["Hf104–Cl107"]}, "outcome": "One saddle was found on the path.", "doubts": ["Some of these results are doubtful; see the notes after them."], "values": [{"quantity": "barrier, from the bound molecule to the highest saddle", "eV": {"r²SCAN+rVV10": 0.18, "HSE06-D3(BJ)": 0.24, "optB88-vdW": 0.2, "rev-vdW-DF2": 0.18, "ωB97M-V": 0.23}, "agreement": "The slab's 5 methods with dispersion span 0.06 eV, or 33% of r²SCAN+rVV10's value."}, {"quantity": "energy of the highest saddle, from the reactants apart", "eV": {"r²SCAN+rVV10": -1.41, "HSE06-D3(BJ)": -1.44, "optB88-vdW": -1.21, "rev-vdW-DF2": -0.95, "ωB97M-V": -1.51}, "agreement": "The slab's 5 methods with dispersion agree on the sign, and span 0.56 eV, or 40% of r²SCAN+rVV10's value."}, {"quantity": "reaction energy with all the products on the surface, from the reactants apart", "eV": {"r²SCAN+rVV10": -1.92, "HSE06-D3(BJ)": -2.1, "optB88-vdW": -1.7, "rev-vdW-DF2": -1.45, "ωB97M-V": -1.96}, "agreement": "The slab's 5 methods with dispersion agree on the sign, and span 0.65 eV, or 34% of r²SCAN+rVV10's value."}], "states": [{"state": "the saddle", "is": "a saddle", "energy_eV": -1.41, "lengths_Å": {"Hf104–F102": 2.26, "Cl107–Al68": 2.27, "Hf104–Cl107": 3.19}, "angles_deg": {"Cl107–Hf104–F102": 67, "Hf104–Cl107–Al68": 121}, "imaginary_wavenumber_per_cm": 56, "bonded_neighbours_Å": {"Al68": "O69 1.75, O52 1.80, O53 1.91, F85 1.91, Cl107 2.27", "F102": "Al75 1.71, Hf104 2.26", "Hf104": "O77 2.17, F101 2.21, F102 2.26, Cl105 2.32, Cl108 2.34, Cl106 2.52", "Cl107": "Al68 2.27"}, "bader_charges_e": {"Al68": 2.58, "F102": -0.87, "Hf104": 2.59, "Cl107": -0.81, "sum over the atoms from the gas": -0.1}, "gap_eV": {"r²SCAN+rVV10": 4.24, "HSE06-D3(BJ)": 5.01}, "dipole_e_Å": -1.46, "other_bonds_since_the_reactants": "Al73–Cl106, Al75–O86, O77–Hf104 and F101–Hf104 formed, and Al75–O77, Al83–O86 and Al84–F100 parted"}, {"state": "the path's end", "is": "a minimum", "energy_eV": -1.92, "lengths_Å": {"Hf104–F102": 2.22, "Cl107–Al68": 2.26, "Hf104–Cl107": 4.66}, "bonded_neighbours_Å": {"Al68": "O69 1.76, O52 1.79, O53 1.86, F85 1.93, Cl107 2.26", "F102": "Al75 1.70, Hf104 2.22", "Hf104": "F101 2.17, F102 2.22, O77 2.29, Cl106 2.31, Cl105 2.32, Cl108 2.32", "Cl107": "Al68 2.26, Al80 2.42"}, "bader_charges_e": {"Al68": 2.58, "F102": -0.87, "Hf104": 2.56, "Cl107": -0.83, "sum over the atoms from the gas": -0.08}, "gap_eV": {"r²SCAN+rVV10": 4.31, "HSE06-D3(BJ)": 5.08}, "dipole_e_Å": -1.49, "other_bonds_since_the_reactants": "Al49–O69, Al75–O86, O77–Hf104, Al80–Cl107 and F101–Hf104 formed, and Al75–O77, Al83–O86 and Al84–F100 parted"}], "notes_on_the_results": {"doubts": ["Its top has no imaginary vibration among the atoms that were moved, so it's very flat, or needs more of the face to move."]}}], "rates": {"about": "Rates are by transition-state theory, from each named method's energies on r²SCAN+rVV10's structures, with a value for each temperature. The spread is the range of the methods' logarithms. rev-vdW-DF2 and optB88-vdW are close kin, so their agreement shows little. Gases are ideal, with their translation, rigid rotation, symmetry number and spin. Calculated vibrations are r²SCAN+rVV10's harmonic ones, of the whole molecule and of the surface's light atoms that it engages. A small imaginary one counts as real, and any under 50 cm⁻¹ is raised to that. Estimated vibrations come from a rule of ours, which turns a gas's rigid motions into soft vibrations and is fitted to calculated ones, so their prefactors are only typical ones. On 919 calculated states, most of them outside that fit, it misses the free energy's thermal part by 12% on average (about 13-fold in a rate at 280 °C), and by far more with bulky ligands, so it's shifted to match a like calculated state where there is one. Every site is taken to cover 0.2 nm², to match the calculated one, to ignore its neighbours and to trap each molecule that strikes it while it's empty. Desorption follows from that by detailed balance. “At once” marks a constant over kT/h, about 10¹³ s⁻¹, where this theory fails and no spread is given. A reaction's rate is how fast an unreacted site is converted for good, if that were its only reaction. A product can fall back until its by-product leaves, or until a further step uses it up, which is assumed to take a second. Only the time that a site spends unreacted is counted, so a rate can exceed that step's. The rate includes the wait for a molecule, so it can't exceed the collisions, and methods that all reach that limit may still differ on the barrier. Tunnelling, other conformers and a weakly bound molecule's free gliding are left out, so the spread isn't the whole error. These are single steps on an ideal face, and not rates of growth.", "celsius": [150, 250, 350, 450], "gas_pressure_Pa": 10, "log10_collisions_with_a_site_per_second": [4.2, 4.1, 4.1, 4.0], "the_whole_molecule": {"vibrations": "calculated", "entropy_of_adsorption_J_per_mol_K_at_250_C_and_1_bar": -192, "desorption": {"log10_prefactor_per_second_at_250_C": 17.9, "arrhenius_activation_energy_eV_at_250_C": {"r²SCAN+rVV10": 1.47, "rev-vdW-DF2": 1.02, "optB88-vdW": 1.3, "HSE06-D3(BJ)": 1.57, "ωB97M-V": 1.63}, "log10_rate_constant_per_second": {"r²SCAN+rVV10": [0.3, 3.7, 6.0, 7.6], "rev-vdW-DF2": [5.7, 8.1, 9.6, 10.7], "optB88-vdW": [2.4, 5.4, 7.4, 8.8], "HSE06-D3(BJ)": [-0.8, 2.8, 5.2, 6.9], "ωB97M-V": [-1.5, 2.2, 4.7, 6.5], "spread": [7.2, 5.9, 4.9, 4.2]}}, "log10_share_of_sites_taken_if_it_did_not_react": {"r²SCAN+rVV10": [0.0, -0.1, -1.9, -3.5], "rev-vdW-DF2": [-1.6, -3.9, -5.5, -6.7], "optB88-vdW": [0.0, -1.3, -3.3, -4.8], "HSE06-D3(BJ)": [0.0, 0.0, -1.1, -2.9], "ωB97M-V": [0.0, 0.0, -0.7, -2.5], "spread": [1.6, 3.9, 4.8, 4.2]}}, "reactions": [{"equation": "F* + HfCl₄ → Cl* + HfFCl₃", "note": "By r²SCAN+rVV10 at 150 °C its product mostly falls back, so its rate rests on the assumed further step, and would be higher if that is quicker.", "vibrations": "calculated", "over_its_transition_state_from_the_bound_molecule": {"log10_prefactor_per_second_at_250_C": 13.4, "arrhenius_activation_energy_eV_at_250_C": {"r²SCAN+rVV10": 0.85, "rev-vdW-DF2": 0.62, "optB88-vdW": 0.7, "HSE06-D3(BJ)": 0.86, "ωB97M-V": 0.96}, "log10_rate_constant_per_second": {"r²SCAN+rVV10": [3.3, 5.2, 6.5, 7.5], "rev-vdW-DF2": [6.0, 7.5, 8.4, 9.1], "optB88-vdW": [5.1, 6.7, 7.7, 8.5], "HSE06-D3(BJ)": [3.2, 5.1, 6.4, 7.4], "ωB97M-V": [2.0, 4.2, 5.7, 6.8], "spread": [4.0, 3.3, 2.7, 2.3]}}, "log10_reverse_rate_constant_per_second": {"r²SCAN+rVV10": [1.9, 4.0, 5.3, 6.3], "rev-vdW-DF2": [3.2, 5.0, 6.2, 7.1], "optB88-vdW": [2.6, 4.5, 5.8, 6.7], "HSE06-D3(BJ)": [2.5, 4.4, 5.7, 6.7], "ωB97M-V": [1.7, 3.8, 5.2, 6.2], "spread": [1.5, 1.2, 1.0, 0.9]}, "desorption_of_its_by_product": {"log10_prefactor_per_second_at_250_C": 17.7, "arrhenius_activation_energy_eV_at_250_C": {"r²SCAN+rVV10": 1.53, "rev-vdW-DF2": 1.21, "optB88-vdW": 1.45, "HSE06-D3(BJ)": 1.53, "ωB97M-V": 1.56}, "log10_rate_constant_per_second": {"r²SCAN+rVV10": [-0.5, 3.0, 5.3, 7.0], "rev-vdW-DF2": [3.2, 6.0, 7.9, 9.2], "optB88-vdW": [0.4, 3.7, 5.9, 7.5], "HSE06-D3(BJ)": [-0.5, 3.0, 5.3, 7.0], "ωB97M-V": [-1.0, 2.6, 5.0, 6.7], "spread": [4.2, 3.4, 2.9, 2.5]}}, "log10_rate_of_first_reaching_its_product_per_site_per_second": {"r²SCAN+rVV10": [3.2, 4.1, 4.0, 3.7], "rev-vdW-DF2": [4.0, 3.4, 2.8, 2.4], "optB88-vdW": [4.1, 4.1, 3.9, 3.6], "HSE06-D3(BJ)": [3.1, 4.1, 4.0, 3.9], "ωB97M-V": [2.0, 3.9, 4.0, 3.9], "spread": [2.1, 0.7, 1.2, 1.5]}, "log10_rate_per_site_per_second_if_it_were_the_only_reaction": {"r²SCAN+rVV10": [1.5, 3.8, 3.9, 3.6], "rev-vdW-DF2": [3.9, 3.4, 2.8, 2.4], "optB88-vdW": [3.0, 4.0, 3.8, 3.5], "HSE06-D3(BJ)": [0.8, 3.5, 4.0, 3.9], "ωB97M-V": [0.4, 3.0, 4.0, 3.8], "spread": [3.5, 1.0, 1.2, 1.5]}}, {"equation": "HfCl₄ → HfCl₃* + Cl*", "note": "By r²SCAN+rVV10 at 250 °C its product mostly falls back, so its rate rests on the assumed further step, and would be higher if that is quicker.", "vibrations": "calculated and estimated", "over_its_transition_state_from_the_bound_molecule": {"log10_prefactor_per_second_at_250_C": 13.4, "arrhenius_activation_energy_eV_at_250_C": {"r²SCAN+rVV10": 0.18, "rev-vdW-DF2": 0.19, "optB88-vdW": 0.2, "HSE06-D3(BJ)": 0.24, "ωB97M-V": 0.23}, "log10_rate_constant_per_second": {"r²SCAN+rVV10": [11.3, 11.7, 12.0, 12.2], "rev-vdW-DF2": [11.2, 11.6, 11.9, 12.1], "optB88-vdW": [11.0, 11.5, 11.8, 12.0], "HSE06-D3(BJ)": [10.5, 11.1, 11.5, 11.7], "ωB97M-V": [10.7, 11.2, 11.6, 11.8], "spread": [0.8, 0.6, 0.5, 0.5]}}, "log10_reverse_rate_constant_per_second": {"r²SCAN+rVV10": [7.5, 8.6, 9.4, 10.0], "rev-vdW-DF2": [7.6, 8.7, 9.5, 10.1], "optB88-vdW": [7.8, 8.9, 9.6, 10.2], "HSE06-D3(BJ)": [5.8, 7.2, 8.3, 9.0], "ωB97M-V": [8.3, 9.3, 10.0, 10.5], "spread": [2.5, 2.1, 1.7, 1.5]}, "log10_rate_of_first_reaching_its_product_per_site_per_second": {"r²SCAN+rVV10": [4.2, 4.1, 4.1, 4.0], "rev-vdW-DF2": [4.2, 4.1, 4.1, 4.0], "optB88-vdW": [4.2, 4.1, 4.1, 4.0], "HSE06-D3(BJ)": [4.2, 4.1, 4.1, 4.0], "ωB97M-V": [4.2, 4.1, 4.1, 4.0], "spread": [0.0, 0.0, 0.0, 0.0]}, "log10_rate_per_site_per_second_if_it_were_the_only_reaction": {"r²SCAN+rVV10": [3.7, 2.9, 0.7, -1.4], "rev-vdW-DF2": [2.1, -1.0, -3.1, -4.6], "optB88-vdW": [3.2, 1.3, -1.2, -2.9], "HSE06-D3(BJ)": [4.1, 3.6, 2.1, -0.1], "ωB97M-V": [2.4, 1.9, 0.9, -1.1], "spread": [2.0, 4.6, 5.2, 4.5]}}]}, "notes_on_the_results": {"doubts": ["The face has rearranged under the bound molecule, in that 1 of its Al–O bonds parted. The binding includes that, and no barrier to it was searched for."]}, "run_times": ["placing of the adsorbate's starts, by geometry alone: 4 s on 4 vCPUs (AMD EPYC).", "relaxations with a learned potential, and not DFT, 2 runs (108 atoms): 1 to 25 s each on one shared H100.", "anneals by molecular dynamics, and relaxations with a learned potential, and not DFT, 3 runs (103 to 108 atoms): 17 to 66 s each on one shared H100.", "search for poses with the learned potential PET-MAD-S 1.6.0 and D3 (108 atoms): 1,181 s on 16 vCPUs (AMD EPYC).", "r²SCAN+rVV10 relaxation, with the learned potential PET-MAD choosing the steps, 11 runs (103 to 108 atoms): 47 to 534 s each on 16 vCPUs (AMD EPYC, Intel Xeon).", "r²SCAN+rVV10 single point, with a search for lower electronic states, 13 runs (103 to 108 atoms): 40 to 288 s each on 16 vCPUs (AMD EPYC, Intel Xeon).", "r²SCAN+rVV10 relaxation of a molecule in the DFT code, with the learned potential PET-MAD choosing the steps, 2 runs (5 atoms): 39 to 204 s each on 8 vCPUs (AMD EPYC, Intel Xeon).", "r²SCAN+rVV10 single point of a molecule in the DFT code, with a search for lower electronic states, 2 runs (5 atoms): 42 to 113 s each on 8 vCPUs (AMD EPYC, Intel Xeon).", "search for the step's paths with the learned potential PET-MAD and D3(BJ), 2 runs (108 atoms): 3,956 to 5,102 s each on 16 vCPUs (Intel Xeon).", "first guesses at the step's saddles with the learned potential PET-MAD and D3(BJ), 2 runs (108 atoms): 261 to 470 s each on 16 vCPUs (AMD EPYC, Intel Xeon).", "searches for saddles and their ends with a learned potential, and not DFT, 6 runs (108 atoms): 28 to 244 s each on one shared H100.", "turning groups about their bonds, with no energies, 2 runs: 2 to 3 s each on 4 vCPUs (AMD EPYC, Intel Xeon).", "checks of the proposed structures with the learned potential PET-MAD and D3(BJ), 2 runs (108 atoms): 656 to 1,479 s each on 8 vCPUs (AMD EPYC, Intel Xeon).", "r²SCAN+rVV10 search for saddles and their ends in the DFT code, with the learned potential PET-MAD choosing the steps, 2 runs (108 atoms): 530 to 6,934 s each on 32 vCPUs (AMD EPYC, Intel Xeon).", "rev-vdW-DF2 single point of a molecule in the DFT code, with a search for lower electronic states, 2 runs (5 atoms): 55 to 60 s each on 8 vCPUs (Intel Xeon).", "optB88-vdW single point of a molecule in the DFT code, with a search for lower electronic states, 2 runs (5 atoms): 61 to 67 s each on 8 vCPUs (Intel Xeon).", "HSE06-D3(BJ) single point of a molecule in the DFT code, with a search for lower electronic states, 2 runs (5 atoms): 54 to 91 s each on 8 vCPUs (Intel Xeon).", "ωB97M-V single point of a molecule in the DFT code, with a search for lower electronic states, 2 runs (5 atoms): 119 to 178 s each on 8 vCPUs (Intel Xeon).", "rev-vdW-DF2 single point, with a search for lower electronic states, 2 runs (103 to 108 atoms): 38 to 110 s each on 16 vCPUs (AMD EPYC, Intel Xeon).", "optB88-vdW single point, with a search for lower electronic states, 2 runs (103 to 108 atoms): 132 to 158 s each on 16 vCPUs (Intel Xeon).", "HSE06-D3(BJ) single point, with a search for lower electronic states, 2 runs (103 to 108 atoms): 136 to 192 s each on 16 vCPUs (AMD EPYC).", "ωB97M-V single point, with a search for lower electronic states, 2 runs (103 to 108 atoms): 565 to 956 s each on 16 vCPUs (AMD EPYC, Intel Xeon).", "rev-vdW-DF2 single points on 3 structures in the DFT code, with a search for lower electronic states (108 atoms): 148 s on 16 vCPUs (AMD EPYC).", "optB88-vdW single points on 3 structures in the DFT code, with a search for lower electronic states (108 atoms): 128 s on 16 vCPUs (AMD EPYC).", "HSE06-D3(BJ) single points on 3 structures in the DFT code, with a search for lower electronic states (108 atoms): 1,155 s on 16 vCPUs (Intel Xeon).", "ωB97M-V single points on 3 structures in the DFT code, with a search for lower electronic states (108 atoms): 4,574 s on 16 vCPUs (Intel Xeon).", "rev-vdW-DF2 single points on 4 structures in the DFT code, with a search for lower electronic states (108 atoms): 143 s on 16 vCPUs (AMD EPYC).", "optB88-vdW single points on 4 structures in the DFT code, with a search for lower electronic states (108 atoms): 363 s on 16 vCPUs (Intel Xeon).", "HSE06-D3(BJ) single points on 4 structures in the DFT code, with a search for lower electronic states (108 atoms): 2,024 s on 16 vCPUs (Intel Xeon).", "ωB97M-V single points on 4 structures in the DFT code, with a search for lower electronic states (108 atoms): 4,455 s on 16 vCPUs (Intel Xeon).", "r²SCAN+rVV10 force constants by finite differences in the DFT code, 11 runs (103 to 108 atoms): 49 to 1,439 s each on 16 vCPUs (AMD EPYC, Intel Xeon).", "r²SCAN+rVV10 force constants by finite differences in the DFT code, 2 runs (5 atoms): 237 to 319 s each on 8 vCPUs (Intel Xeon)."]}